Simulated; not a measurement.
{"material": "amorphous SiO₂/largely crystalline HfO₂ with an oxide layer of W, at 3.6×10¹⁴ cations/cm²", "family": "thinner and thicker dipole layers between amorphous silica and largely crystalline hafnia", "design": {"dopant": "W", "codopant": null, "share": 50, "cations": 4}, "added_cations_1e14_per_cm2": {"W": 3.63}, "method": "Learned potentials made this structure. NEP89 quenched the two films, and PET-MAD relaxed them, and then, with every mass set to 25 u, melted the middle of the stack at 5000 K, held it at 3200 K for 4.5 ps, cooled it to 1400 K in 9 ps and then to 100 K, and relaxed it. r²SCAN at 500 eV (PAW, Γ point, dipole correction) then relaxed it for up to 12 steps, towards 0.12 eV/Å. Atoms tagged 0 stayed where the potentials put them, and those tagged 2 moved as one body. The undoped stacks' and crystalline oxides' values were calculated beforehand in the DFT code, with the same PAW files. A threshold shift is the vacuum step of a blank, which is the same stack with a layer of HfO₂, less this stack's. The blank's layer has as many cations as this one. What HSE06 adds to the blank is taken from a blank with eight. No cell was tested for whether bonds still join the silica to the hafnia.", "check_against_measurements": "At this dose the method failed its check. With La, Al and Y, mean shifts from the blank were 0.165 V off, where predicting no shift gives 0.166, though the three came out in the measured order. From the stack with no layer, which wasn't the check's zero, they were 0.05 V off. The measured values were interpolated or scaled from other doses, and the other elements and quantities are unchecked at this one. No measured shift was compared for W.", "limits": "There is no silicon channel, gate metal or fixed charge, and the layer was put at the interface by hand. The potentials have no explicit long-range electrostatics. PET-MAD's energies favour large dipoles more than r²SCAN's do, so it probably exaggerates differences between layers. The slab's free faces can set its gap. The melt's height is fixed by an assumed volume for each oxide, which the added thickness mostly repeats.", "note": "This is one small glass. Its step scatters from glass to glass by 0.6 to 1.2 V, depending on the layer, so only the mean of many is a prediction. A state's shares are as the DFT code divides it among the atoms, and another division would give other shares.", "zero_of_the_shifts": "The blank only adds HfO₂ to HfO₂, which should shift nothing, yet its vacuum step lies 0.21 ± 0.05 V from that of the stack with no layer, for an unknown cause. So the zero of these shifts is unsure by about that much, and those from the blank were mostly more negative than the measured ones. This layer's mean shift is negative from the blank and positive from the stack with no layer, so the calculation doesn't show which way it moves a threshold.", "threshold_shift_of_all_cells_V": {"mean": -0.189, "standard_error": 0.075, "cells": 126, "mean_from_the_stack_with_no_layer": 0.023}, "r2SCAN": {"vacuum_step_hafnia_less_silica_eV": -0.502, "slab_gap_eV": 2.645, "highest_filled_state_shares": {"O": 0.95, "Si": 0.0, "Hf": 0.05, "W": 0.0}, "lowest_empty_state_shares": {"O": 0.38, "Si": 0.01, "Hf": 0.03, "W": 0.58}, "threshold_shift_V": -0.879, "largest_force_left_eV_per_angstrom": 0.099, "dopants": {"W": {"effective_coordination_number": 4.2, "oxygen_bond_angstrom": 1.819, "share_of_its_oxygens_on_Si": 0.17, "share_of_its_oxygens_on_Hf": 0.61}}, "Si_O_Si_bridges": 46, "oxygens_on_one_Si": 4, "O_O_bonds": 0}, "structure_from_the_learned_potentials": {"cell_angstrom": [10.5, 10.5, 29.0], "elements": "O O Si O O O O O O O Si O O O Si Si O O Si Si O O Si Si O O Si O Si Si O Si Si Si Si Si O Si Si O Si O Si O O O O O Si O O O O O O Si O O O O O O O Si O O Si O O O O O Hf O O Hf O O O O O Hf Hf Hf O Hf O O O O Hf O O O Hf O O Hf Hf O O O O O O O Hf O O O Hf Hf Hf O O O O O O O O Hf O O O Hf Hf Hf O Hf O Hf O O Hf O O O O Hf Hf Hf O O O O O O W O W O O O W O W O O O", "tags": "0101110100101101000010010111110001110000000001010000111101111101111110002112122122111122222122111122112112122111211221212211211212222112112212211111111111111111", "positions_angstrom": [[8.918, 8.432, 8.534], [3.607, 0.224, 12.471], [9.775, 1.052, 7.3], [8.094, 10.187, 10.259], [9.882, 8.192, 11.017], [5.794, 0.499, 11.204], [4.837, 8.443, 8.132], [9.401, 5.381, 14.003], [6.283, 1.078, 8.747], [0.777, 1.049, 6.712], [6.446, 7.783, 12.237], [5.702, 6.305, 5.703], [1.083, 9.768, 10.079], [4.88, 6.634, 10.11], [7.134, 6.383, 6.575], [2.243, 10.45, 13.293], [3.78, 4.45, 5.448], [2.109, 9.531, 5.588], [1.842, 8.138, 6.429], [5.511, 2.351, 8.102], [5.488, 8.086, 18.611], [2.535, 3.349, 7.402], [4.111, 5.93, 6.099], [7.759, 3.832, 10.473], [6.579, 3.515, 7.879], [1.474, 9.266, 12.465], [0.702, 0.869, 9.938], [3.731, 5.086, 11.763], [0.977, 8.446, 11.158], [8.596, 8.65, 10.126], [4.159, 5.885, 7.723], [8.142, 3.76, 7.601], [2.794, 3.078, 8.971], [0.735, 2.553, 12.517], [2.191, 5.18, 11.188], [8.817, 4.05, 13.275], [8.94, 2.442, 7.0], [2.239, 0.499, 6.286], [9.228, 8.556, 6.943], [8.087, 7.658, 6.173], [5.133, 6.892, 8.566], [8.111, 5.044, 6.576], [3.501, 2.99, 6.137], [4.367, 2.756, 9.17], [4.866, 2.257, 6.627], [0.214, 1.663, 11.26], [2.849, 6.98, 5.78], [6.236, 4.432, 10.58], [3.508, 9.333, 8.461], [3.264, 0.193, 7.567], [6.653, 6.576, 8.118], [2.259, 8.384, 7.998], [7.406, 7.844, 10.921], [1.649, 6.824, 11.116], [1.355, 4.053, 12.106], [4.543, 10.016, 11.391], [0.204, 7.961, 6.486], [2.279, 4.44, 9.73], [7.655, 2.236, 10.673], [6.012, 6.238, 12.443], [5.101, 8.644, 12.025], [1.585, 1.452, 13.37], [8.663, 4.085, 9.112], [6.992, 0.855, 10.2], [3.726, 9.717, 10.018], [8.573, 4.435, 11.732], [5.207, 5.508, 11.236], [1.967, 1.768, 9.452], [9.93, 2.898, 13.419], [9.102, 10.183, 6.691], [2.8, 1.732, 5.355], [9.939, 0.973, 8.92], [10.325, 7.993, 23.218], [10.411, 10.329, 17.893], [5.045, 2.587, 19.789], [6.824, 2.745, 23.221], [1.76, 5.185, 19.829], [1.578, 4.038, 23.593], [3.325, 1.27, 21.831], [2.529, 9.897, 14.786], [10.323, 9.244, 21.635], [3.325, 2.743, 23.219], [5.089, 1.161, 18.368], [10.262, 9.136, 19.549], [10.326, 5.096, 18.028], [8.599, 6.316, 18.083], [8.575, 1.599, 23.645], [3.325, 6.52, 21.833], [6.826, 6.52, 21.833], [8.573, 9.288, 23.593], [8.575, 5.407, 22.12], [8.636, 10.468, 19.925], [10.326, 6.522, 21.829], [1.574, 1.597, 23.643], [1.604, 1.076, 18.412], [8.452, 2.677, 19.312], [5.277, 2.419, 15.483], [10.297, 3.711, 19.457], [3.325, 7.994, 23.22], [5.074, 1.597, 23.644], [1.389, 10.404, 19.97], [5.469, 10.035, 15.835], [10.324, 1.271, 21.832], [6.722, 5.61, 18.31], [8.432, 8.011, 19.161], [5.075, 6.847, 23.645], [5.116, 6.601, 17.368], [6.824, 9.243, 21.636], [10.324, 3.994, 21.638], [5.188, 0.006, 19.98], [6.76, 9.243, 19.523], [8.789, 1.106, 18.049], [6.826, 7.992, 23.22], [4.877, 7.663, 15.634], [0.017, 2.298, 17.924], [5.07, 4.038, 23.593], [8.571, 4.04, 23.595], [3.609, 5.016, 17.735], [6.825, 1.27, 21.833], [3.394, 2.523, 17.697], [8.577, 6.847, 23.645], [5.075, 0.157, 22.12], [0.542, 7.536, 18.805], [1.705, 2.619, 19.721], [3.324, 3.994, 21.635], [3.425, 3.84, 19.58], [6.724, 3.996, 19.529], [1.573, 0.158, 22.118], [4.996, 5.117, 20.052], [5.074, 5.408, 22.121], [5.074, 9.288, 23.593], [8.573, 0.159, 22.12], [6.824, 3.992, 21.637], [3.358, 0.07, 17.698], [3.607, 9.157, 16.242], [1.573, 9.288, 23.591], [1.409, 5.697, 15.977], [8.611, 5.142, 19.938], [3.325, 9.242, 21.636], [10.325, 2.744, 23.221], [1.671, 6.183, 18.019], [1.574, 5.408, 22.121], [1.573, 6.847, 23.645], [5.476, 4.874, 15.968], [0.642, 7.61, 14.127], [6.874, 0.232, 18.073], [7.465, 3.591, 14.072], [3.041, 7.58, 17.407], [7.098, 3.38, 15.921], [2.885, 3.738, 15.084], [6.763, 8.765, 15.456], [9.608, 7.184, 16.395], [6.221, 2.991, 17.698], [8.143, 4.663, 16.491], [4.102, 3.596, 16.247], [8.139, 9.728, 15.811], [0.011, 6.385, 15.099], [7.081, 8.299, 13.667], [7.116, 7.403, 16.627], [8.138, 1.975, 16.254]]}, "structure_after_r2SCAN": {"cell_angstrom": [10.5, 10.5, 29.0], "elements": "O O Si O O O O O O O Si O O O Si Si O O Si Si O O Si Si O O Si O Si Si O Si Si Si Si Si O Si Si O Si O Si O O O O O Si O O O O O O Si O O O O O O O Si O O Si O O O O O Hf O O Hf O O O O O Hf Hf Hf O Hf O O O O Hf O O O Hf O O Hf Hf O O O O O O O Hf O O O Hf Hf Hf O O O O O O O O Hf O O O Hf Hf Hf O Hf O Hf O O Hf O O O O Hf Hf Hf O O O O O O W O W O O O W O W O O O", "tags": "0101110100101101000010010111110001110000000001010000111101111101111110002112122122111122222122111122112112122111211221212211211212222112112212211111111111111111", "positions_angstrom": [[8.918, 8.432, 8.534], [3.618, 0.264, 12.453], [9.775, 1.052, 7.3], [8.105, 10.204, 10.249], [9.878, 8.21, 11.018], [5.804, 0.504, 11.2], [4.837, 8.443, 8.132], [9.42, 5.401, 13.997], [6.283, 1.078, 8.747], [0.777, 1.049, 6.712], [6.446, 7.812, 12.198], [5.702, 6.305, 5.703], [1.077, 9.765, 10.048], [4.877, 6.633, 10.107], [7.134, 6.383, 6.575], [2.253, 10.471, 13.268], [3.78, 4.45, 5.448], [2.109, 9.531, 5.588], [1.842, 8.138, 6.429], [5.511, 2.351, 8.102], [5.627, 8.182, 18.367], [2.535, 3.349, 7.402], [4.111, 5.93, 6.099], [7.766, 3.848, 10.476], [6.579, 3.515, 7.879], [1.515, 9.286, 12.417], [0.706, 0.868, 9.932], [3.735, 5.098, 11.759], [0.978, 8.45, 11.142], [8.596, 8.664, 10.12], [4.159, 5.885, 7.723], [8.142, 3.76, 7.601], [2.794, 3.078, 8.971], [0.74, 2.561, 12.505], [2.197, 5.187, 11.178], [8.836, 4.086, 13.247], [8.94, 2.442, 7.0], [2.239, 0.499, 6.286], [9.228, 8.556, 6.943], [8.087, 7.658, 6.173], [5.133, 6.892, 8.566], [8.111, 5.044, 6.576], [3.501, 2.99, 6.137], [4.367, 2.756, 9.17], [4.866, 2.257, 6.627], [0.222, 1.657, 11.257], [2.849, 6.98, 5.78], [6.242, 4.444, 10.585], [3.508, 9.333, 8.461], [3.264, 0.193, 7.567], [6.653, 6.576, 8.118], [2.259, 8.384, 7.998], [7.386, 7.855, 10.866], [1.648, 6.828, 11.095], [1.365, 4.055, 12.086], [4.544, 10.034, 11.381], [0.204, 7.961, 6.486], [2.291, 4.446, 9.721], [7.657, 2.252, 10.677], [6.021, 6.269, 12.434], [5.084, 8.648, 11.997], [1.585, 1.465, 13.366], [8.663, 4.085, 9.112], [6.999, 0.869, 10.202], [3.722, 9.737, 10.01], [8.609, 4.473, 11.702], [5.214, 5.52, 11.243], [1.97, 1.767, 9.443], [9.932, 2.92, 13.393], [9.102, 10.183, 6.691], [2.8, 1.732, 5.355], [9.939, 0.973, 8.92], [10.364, 8.035, 23.102], [10.455, 10.407, 17.779], [5.074, 2.614, 19.672], [6.863, 2.787, 23.105], [1.797, 5.228, 19.711], [1.616, 4.081, 23.477], [3.363, 1.312, 21.715], [2.538, 9.912, 14.752], [10.362, 9.287, 21.519], [3.364, 2.786, 23.103], [5.117, 1.172, 18.269], [10.338, 9.202, 19.435], [10.374, 5.222, 17.938], [8.583, 6.348, 17.972], [8.614, 1.642, 23.529], [3.363, 6.563, 21.717], [6.865, 6.562, 21.717], [8.612, 9.33, 23.477], [8.614, 5.45, 22.004], [8.678, 10.524, 19.808], [10.364, 6.565, 21.713], [1.612, 1.64, 23.527], [1.631, 1.146, 18.288], [8.482, 2.741, 19.199], [5.281, 2.465, 15.336], [10.341, 3.791, 19.34], [3.364, 8.036, 23.104], [5.113, 1.64, 23.528], [1.425, 10.498, 19.857], [5.539, 10.074, 15.794], [10.363, 1.313, 21.716], [6.725, 5.637, 18.214], [8.529, 8.062, 19.013], [5.114, 6.89, 23.529], [5.161, 6.63, 17.209], [6.863, 9.286, 21.52], [10.363, 4.037, 21.522], [5.234, 0.017, 19.861], [6.838, 9.309, 19.402], [8.837, 1.177, 17.948], [6.865, 8.035, 23.104], [4.954, 7.726, 15.471], [0.043, 2.395, 17.81], [5.109, 4.081, 23.478], [8.61, 4.082, 23.479], [3.642, 5.042, 17.62], [6.864, 1.313, 21.717], [3.416, 2.557, 17.566], [8.616, 6.89, 23.529], [5.113, 0.2, 22.004], [0.819, 7.698, 18.765], [1.732, 2.679, 19.599], [3.363, 4.036, 21.519], [3.461, 3.88, 19.474], [6.743, 4.025, 19.424], [1.612, 0.2, 22.002], [5.022, 5.153, 19.938], [5.113, 5.45, 22.005], [5.113, 9.33, 23.477], [8.612, 0.201, 22.004], [6.863, 4.035, 21.521], [3.396, 0.107, 17.611], [3.691, 9.202, 16.165], [1.612, 9.331, 23.475], [1.46, 5.836, 15.847], [8.635, 5.191, 19.816], [3.364, 9.285, 21.52], [10.364, 2.786, 23.105], [1.741, 6.249, 17.922], [1.613, 5.451, 22.005], [1.612, 6.89, 23.529], [5.493, 4.912, 15.847], [0.534, 7.732, 14.024], [6.925, 0.32, 17.982], [7.453, 3.628, 13.978], [3.175, 7.586, 17.274], [7.114, 3.41, 15.831], [2.88, 3.786, 14.983], [6.811, 8.779, 15.368], [9.671, 7.288, 16.377], [6.224, 3.035, 17.566], [8.178, 4.676, 16.406], [4.117, 3.625, 16.127], [8.188, 9.713, 15.791], [0.008, 6.486, 15.042], [7.152, 8.39, 13.558], [7.175, 7.331, 16.427], [8.163, 2.01, 16.132]]}, "run_times": ["melt and quench of 2 cells with the learned potential PET-MAD, 64 runs (160 atoms): 2,167 to 4,503 s each on 4 vCPUs (AMD EPYC, Intel Xeon).", "r²SCAN relaxation, 128 runs (160 atoms): 120 to 863 s each on 16 vCPUs (AMD EPYC, Intel Xeon).", "HSE06 single point, 4 runs (160 atoms): 440 to 1,287 s each on 16 vCPUs (AMD EPYC, Intel Xeon)."]}